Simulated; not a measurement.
{"formula": "Pd3Cu2Au3", "space_group": "Immm", "property": "plasma frequency and Fermi velocity", "method": {"name": "r²SCAN", "program": "The DFT code and BoltzTraP2 26.3.1", "known_error": "In our tests on 28 metals, its plasma frequencies missed the measured ones by 13% in the median and were mostly too high, most of all in the magnets Fe and FeSn, at 1.7 and 2.6 times the measured."}, "notes": ["BoltzTraP2 interpolated the bands from 1972 irreducible k-points. The sums over the Fermi surface are at 300 K, without spin–orbit coupling. The plasma frequency is Drude's, unscreened. All electrons are taken to have one mean free path λ, which isn't calculated. Correlations that make electrons heavier are left out."], "values": {"plasma_frequency_eV": 5.51, "rms_fermi_velocity_1e5_m_per_s": 8.61, "resistivity_times_mean_free_path_1e-16_ohm_m2": 14.9, "lowest_plasma_frequency_eV": 4.78, "highest_plasma_frequency_eV": 6.09, "resistivity_times_mean_free_path_along_best_axis_1e-16_ohm_m2": 12.5, "resistivity_times_mean_free_path_along_worst_axis_1e-16_ohm_m2": 18.6}, "structure": {"cell": {"a": 3.933, "b": 4.04, "c": 15.104}, "sites": [["Pd", "2a", 0, 0, 0], ["Pd", "4j", 0.5, 0, 0.364], ["Cu", "4i", 0, 0, 0.2506], ["Au", "2c", 0.5, 0.5, 0], ["Au", "4j", 0.5, 0, 0.1358]], "relaxed_in": "r²SCAN", "starting_structure": "a calculated one from the Open Quantum Materials Database"}, "ground_state": {"method": "r²SCAN", "program": "dft", "energy_above_hull_meV_per_atom": 0, "magnetic_order": "none"}, "notes_on_the_results": {"notes": ["The plasma frequency is 6.09 eV along a, 5.59 along c and 4.78 along b, with a root mean square of 5.51. On their own k-mesh, these sums have 0.24 states per eV and atom at the Fermi level.", "The resistivity times λ is 12.5 × 10⁻¹⁶ Ω m² along a, 14.8 along c and 18.6 along b, with a harmonic mean of 14.9."]}, "run_times": {"this_property": ["r²SCAN single point with band energies (8 atoms, 392 k-points, bands at 110 k-points): 22 s on 4 vCPUs (AMD EPYC).", "r²SCAN single point with band energies, 7 runs (8 atoms, 392 k-points): from 13 s (bands at 278 k-points) to 21 s (bands at 711 k-points) on 16 vCPUs (AMD EPYC), summing to 1.9 min.", "BoltzTraP2, band interpolation and Boltzmann transport, 4 runs (8 atoms, 8 bands): from 13 s (110 irreducible k-points) to 40 s (1,972 irreducible k-points) on 4 vCPUs (AMD EPYC), summing to 89 s.", "Together these used 38 vCPU-minutes."]}}